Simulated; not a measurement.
{"material": "amorphous SiO₂/largely crystalline HfO₂ with an oxide layer of 50% Ba and 50% Tl", "family": "dipole layers between amorphous silica and largely crystalline hafnia", "design": {"dopant": "Tl", "codopant": "Ba", "share": 50}, "added_cations_1e14_per_cm2": {"Ba": 3.63, "Tl": 3.63}, "method": "Learned potentials made this structure. NEP89 quenched the two films, and PET-MAD relaxed them, and then, with every mass set to 25 u, melted the middle of the stack at 5000 K, held it at 3200 K for 4.5 ps, cooled it to 1400 K in 9 ps and then to 100 K, and relaxed it. r²SCAN at 500 eV (PAW, Γ point, dipole correction) then relaxed it for up to 12 steps, towards 0.12 eV/Å. Atoms tagged 0 stayed where the potentials put them, and those tagged 2 moved as one body. The undoped stacks' and crystalline oxides' values were calculated beforehand in the DFT code, with the same PAW files. A threshold shift is the vacuum step of a blank, which is the same stack with a layer of HfO₂, less this stack's.", "check_against_measurements": "This method missed its check: for six elements, differences between mean shifts were 0.32 V off, where 0.25 was allowed and predicting no change gives 0.44. That supports a large change's direction, and not its size. The other quantities are unchecked. No measured shift was compared for Ba. No measured shift was compared for Tl.", "limits": "There is no silicon channel, gate metal or fixed charge, and the layer was put at the interface by hand. The potentials have no explicit long-range electrostatics. PET-MAD's energies favour large dipoles more than r²SCAN's do, so it probably exaggerates differences between layers. The slab's free faces can set its gap. The melt's height is fixed by an assumed volume for each oxide, which the added thickness mostly repeats.", "note": "This is one small glass. Its step scatters from glass to glass by 0.6 to 1.2 V, depending on the layer, so only the mean of many is a prediction. A state's shares are as the DFT code divides it among the atoms, and another division would give other shares.", "zero_of_the_shifts": "The blank only adds HfO₂ to HfO₂, which should shift nothing, yet its vacuum step lies 0.26 ± 0.05 V from that of the stack with no layer, for an unknown cause. So the zero of these shifts is unsure by about that much, and those from the blank were mostly more negative than the measured ones.", "threshold_shift_of_all_cells_V": {"mean": -1.198, "standard_error": 0.087, "cells": 123, "mean_from_the_stack_with_no_layer": -0.944}, "r2SCAN": {"vacuum_step_hafnia_less_silica_eV": 0.594, "slab_gap_eV": 3.032, "highest_filled_state_shares": {"O": 0.96, "Si": 0.0, "Hf": 0.04, "Ba": 0.0, "Tl": 0.0}, "lowest_empty_state_shares": {"O": 0.37, "Si": 0.01, "Hf": 0.04, "Ba": 0.14, "Tl": 0.44}, "threshold_shift_V": -2.521, "largest_force_left_eV_per_angstrom": 0.167, "dopants": {"Ba": {"effective_coordination_number": 5.07, "oxygen_bond_angstrom": 2.747, "share_of_its_oxygens_on_Si": 0.41, "share_of_its_oxygens_on_Hf": 0.65}, "Tl": {"effective_coordination_number": 4.68, "oxygen_bond_angstrom": 2.709, "share_of_its_oxygens_on_Si": 0.24, "share_of_its_oxygens_on_Hf": 0.81}}, "Si_O_Si_bridges": 47, "oxygens_on_one_Si": 3, "O_O_bonds": 0}, "structure_from_the_learned_potentials": {"cell_angstrom": [10.5, 10.5, 29.0], "elements": "O O O O Si O O Si Si Si O O Si O O O O Si Si O O O O O Si Si O Si O O O O O Si Si Si O Si Si Si Si O O O O O O Si O O O O O O O O O O Si Si Si O O Si O O Si O O O Si O O O O O Hf O O Hf O O O O Hf O O O O O O O Hf O Hf O Hf O O Hf O O Hf Hf Hf Hf O Hf Hf O O Hf O O Hf O O O O O O Hf Hf O Hf O O O O O Hf Hf Hf O O Hf O Hf O O Hf O O O Ba Tl O O Tl Tl Ba O O Ba O Ba Tl O", "tags": "10110100000110001001000101100101011111111000110110010101111011101001000121111222212212211111221112221112111221121212212121112112121222221221122211111111111111", "positions_angstrom": [[2.846, 7.118, 9.609], [8.428, 9.501, 7.162], [1.243, 2.367, 9.328], [1.096, 5.809, 12.867], [6.46, 1.243, 5.686], [7.573, 6.184, 10.935], [7.334, 5.438, 5.403], [0.918, 10.482, 6.2], [5.293, 10.36, 7.93], [8.407, 6.592, 5.861], [3.147, 2.494, 5.769], [9.473, 4.612, 11.966], [7.03, 7.731, 10.796], [2.041, 4.934, 5.739], [6.105, 4.55, 7.652], [6.341, 0.931, 7.278], [5.028, 0.046, 9.523], [0.314, 2.493, 8.013], [7.405, 8.448, 7.858], [1.837, 9.79, 9.908], [0.814, 1.424, 6.922], [8.409, 8.034, 5.031], [5.873, 8.886, 7.469], [4.64, 5.179, 9.886], [0.693, 5.272, 6.607], [4.308, 0.689, 10.837], [5.511, 1.489, 11.643], [3.574, 0.929, 5.814], [9.287, 2.164, 8.406], [5.516, 2.835, 9.461], [3.861, 0.274, 7.29], [3.741, 9.923, 11.721], [2.281, 0.068, 5.302], [0.55, 9.375, 8.987], [2.315, 6.903, 12.842], [0.545, 4.75, 11.724], [3.563, 6.325, 11.961], [1.301, 6.643, 9.335], [9.186, 1.272, 9.748], [7.875, 5.009, 12.032], [2.13, 9.734, 11.515], [7.872, 6.982, 7.353], [10.147, 10.115, 5.251], [5.003, 0.852, 5.016], [7.367, 8.616, 12.066], [0.257, 7.868, 9.51], [0.218, 3.897, 7.271], [6.492, 2.396, 10.682], [3.069, 1.743, 10.796], [9.927, 5.966, 5.836], [1.153, 6.205, 7.834], [5.374, 7.588, 10.61], [7.592, 0.254, 5.025], [1.302, 0.527, 12.062], [3.555, 4.084, 7.779], [7.649, 1.324, 10.264], [2.899, 7.034, 14.306], [7.086, 3.634, 11.522], [1.318, 1.932, 10.958], [6.264, 4.364, 6.021], [4.13, 6.591, 10.444], [9.778, 10.287, 9.426], [0.912, 5.421, 10.308], [4.898, 4.13, 8.693], [10.056, 1.803, 11.007], [6.743, 2.852, 5.571], [3.355, 4.049, 6.154], [1.364, 3.346, 11.88], [0.94, 9.397, 7.404], [4.732, 4.597, 5.465], [8.635, 9.6, 5.553], [7.561, 8.443, 9.45], [4.506, 9.666, 22.169], [9.349, 8.914, 14.784], [4.042, 6.462, 18.168], [6.545, 6.522, 19.003], [8.028, 9.61, 16.167], [7.275, 0.92, 23.928], [1.978, 9.665, 21.963], [0.735, 2.667, 23.551], [7.275, 7.922, 23.94], [1.789, 7.165, 17.044], [7.275, 4.415, 23.935], [4.832, 4.421, 23.977], [3.413, 6.252, 16.138], [4.832, 7.915, 23.98], [4.511, 2.669, 22.164], [3.721, 1.301, 15.55], [1.316, 0.768, 16.96], [8.783, 4.353, 20.357], [3.753, 4.419, 20.262], [0.138, 1.34, 19.211], [5.98, 2.667, 23.557], [9.754, 9.666, 22.172], [9.859, 1.629, 17.107], [6.329, 10.204, 15.164], [7.836, 2.786, 19.798], [4.833, 0.919, 23.98], [7.226, 6.175, 21.98], [5.979, 9.666, 23.561], [8.401, 2.79, 17.877], [1.069, 9.244, 19.306], [6.005, 7.399, 17.301], [0.73, 6.167, 23.553], [4.381, 2.565, 19.459], [1.94, 0.62, 18.937], [9.198, 10.066, 17.773], [3.392, 7.917, 22.448], [5.975, 6.168, 23.561], [8.746, 1.013, 15.585], [7.615, 7.518, 16.163], [8.639, 7.919, 22.462], [2.71, 2.602, 18.293], [7.225, 9.668, 21.976], [4.917, 6.052, 20.018], [4.509, 6.169, 22.161], [10.088, 4.421, 23.982], [0.411, 3.04, 16.125], [2.029, 7.92, 23.927], [8.373, 0.882, 20.338], [9.755, 6.17, 22.168], [2.607, 8.078, 18.631], [4.881, 10.387, 16.63], [3.443, 1.016, 20.284], [3.395, 4.418, 22.445], [5.416, 5.859, 15.981], [5.218, 1.546, 17.883], [1.982, 2.67, 21.963], [6.409, 9.37, 17.629], [2.029, 4.414, 23.92], [2.339, 2.546, 16.332], [3.397, 0.917, 22.446], [8.643, 4.419, 22.46], [10.088, 0.918, 23.98], [9.758, 2.671, 22.168], [0.734, 9.665, 23.553], [8.862, 8.127, 20.27], [8.646, 0.918, 22.457], [2.028, 0.915, 23.916], [4.442, 8.303, 16.196], [9.56, 9.846, 19.726], [1.979, 6.174, 21.967], [10.086, 7.915, 23.984], [7.231, 2.673, 21.974], [8.76, 0.146, 12.996], [0.934, 4.171, 19.985], [3.336, 9.787, 18.027], [3.7, 7.666, 20.298], [1.443, 9.447, 15.284], [9.055, 6.298, 18.85], [9.588, 6.39, 15.063], [3.058, 4.332, 15.769], [6.091, 3.64, 19.373], [6.361, 3.363, 16.36], [7.507, 5.442, 13.515], [5.78, 7.693, 13.873], [3.846, 3.339, 13.082], [1.742, 8.321, 12.24]]}, "structure_after_r2SCAN": {"cell_angstrom": [10.5, 10.5, 29.0], "elements": "O O O O Si O O Si Si Si O O Si O O O O Si Si O O O O O Si Si O Si O O O O O Si Si Si O Si Si Si Si O O O O O O Si O O O O O O O O O O Si Si Si O O Si O O Si O O O Si O O O O O Hf O O Hf O O O O Hf O O O O O O O Hf O Hf O Hf O O Hf O O Hf Hf Hf Hf O Hf Hf O O Hf O O Hf O O O O O O Hf Hf O Hf O O O O O Hf Hf Hf O O Hf O Hf O O Hf O O O Ba Tl O O Tl Tl Ba O O Ba O Ba Tl O", "tags": "10110100000110001001000101100101011111111000110110010101111011101001000121111222212212211111221112221112111221121212212121112112121222221221122211111111111111", "positions_angstrom": [[2.806, 7.116, 9.608], [8.428, 9.501, 7.162], [1.236, 2.377, 9.326], [1.013, 5.847, 12.849], [6.46, 1.243, 5.686], [7.515, 6.236, 10.973], [7.334, 5.438, 5.403], [0.918, 10.482, 6.2], [5.293, 10.36, 7.93], [8.407, 6.592, 5.861], [3.147, 2.494, 5.769], [9.412, 4.623, 11.92], [6.954, 7.774, 10.808], [2.041, 4.934, 5.739], [6.105, 4.55, 7.652], [6.341, 0.931, 7.278], [5.03, 0.054, 9.516], [0.314, 2.493, 8.013], [7.405, 8.448, 7.858], [1.808, 9.8, 9.904], [0.814, 1.424, 6.922], [8.409, 8.034, 5.031], [5.873, 8.886, 7.469], [4.618, 5.19, 9.867], [0.693, 5.272, 6.607], [4.299, 0.704, 10.826], [5.52, 1.475, 11.64], [3.574, 0.929, 5.814], [9.287, 2.164, 8.406], [5.507, 2.843, 9.463], [3.861, 0.274, 7.29], [3.725, 9.938, 11.704], [2.281, 0.068, 5.302], [0.526, 9.379, 8.99], [2.246, 6.916, 12.836], [0.492, 4.763, 11.728], [3.516, 6.36, 11.968], [1.264, 6.641, 9.342], [9.177, 1.28, 9.755], [7.835, 5.063, 12.07], [2.107, 9.757, 11.512], [7.872, 6.982, 7.353], [10.147, 10.115, 5.251], [5.003, 0.852, 5.016], [7.214, 8.696, 12.07], [0.221, 7.87, 9.491], [0.218, 3.897, 7.271], [6.472, 2.44, 10.702], [3.072, 1.761, 10.772], [9.927, 5.966, 5.836], [1.153, 6.205, 7.834], [5.316, 7.605, 10.557], [7.592, 0.254, 5.025], [1.326, 0.571, 12.059], [3.555, 4.084, 7.779], [7.638, 1.385, 10.261], [2.789, 7.061, 14.31], [7.033, 3.676, 11.567], [1.31, 1.954, 10.967], [6.264, 4.364, 6.021], [4.084, 6.586, 10.45], [9.751, 10.294, 9.398], [0.862, 5.418, 10.298], [4.898, 4.13, 8.693], [10.048, 1.792, 11.008], [6.743, 2.852, 5.571], [3.355, 4.049, 6.154], [1.319, 3.366, 11.881], [0.94, 9.397, 7.404], [4.732, 4.597, 5.465], [8.635, 9.6, 5.553], [7.542, 8.446, 9.452], [4.034, 10.029, 22.244], [8.875, 9.293, 14.825], [3.684, 6.807, 18.214], [6.132, 6.844, 19.092], [7.608, 9.991, 16.242], [6.802, 1.283, 24.004], [1.505, 10.028, 22.038], [0.262, 3.03, 23.626], [6.802, 8.285, 24.016], [1.419, 7.264, 16.983], [6.802, 4.778, 24.01], [4.359, 4.784, 24.052], [3.13, 6.374, 16.2], [4.359, 8.278, 24.055], [4.038, 3.032, 22.239], [3.047, 1.264, 15.251], [0.996, 0.914, 17.102], [8.241, 4.746, 20.432], [3.476, 4.779, 20.289], [-0.196, 1.51, 19.357], [5.507, 3.03, 23.633], [9.281, 10.029, 22.247], [9.58, 1.878, 17.216], [5.928, 10.589, 15.153], [7.466, 3.068, 19.893], [4.36, 1.282, 24.055], [6.754, 6.538, 22.055], [5.506, 10.029, 23.636], [8.224, 3.111, 18.034], [0.621, 9.416, 19.362], [5.624, 7.734, 17.379], [0.257, 6.53, 23.629], [3.844, 2.902, 19.474], [1.589, 0.759, 19.067], [8.769, 10.372, 17.866], [2.919, 8.28, 22.524], [5.502, 6.531, 23.636], [8.34, 1.395, 15.726], [7.254, 7.874, 16.27], [8.166, 8.282, 22.537], [2.063, 2.914, 18.537], [6.752, 10.031, 22.051], [4.493, 6.501, 20.139], [4.036, 6.532, 22.236], [9.615, 4.784, 24.057], [0.241, 3.192, 16.212], [1.556, 8.283, 24.002], [7.979, 1.196, 20.417], [9.282, 6.533, 22.243], [2.096, 8.23, 18.633], [4.381, 10.57, 16.497], [3.113, 1.293, 20.338], [2.922, 4.781, 22.521], [5.16, 6.108, 16.115], [4.194, 1.943, 17.526], [1.509, 3.032, 22.038], [5.92, 9.762, 17.63], [1.556, 4.777, 23.995], [2.136, 2.65, 16.506], [2.924, 1.28, 22.521], [8.17, 4.782, 22.536], [9.616, 1.281, 24.055], [9.285, 3.034, 22.243], [0.261, 10.028, 23.628], [8.411, 8.441, 20.355], [8.173, 1.281, 22.533], [1.556, 1.278, 23.992], [4.105, 8.534, 16.106], [9.163, 10.145, 19.833], [1.506, 6.536, 22.042], [9.613, 8.278, 24.06], [6.758, 3.036, 22.049], [8.305, 0.42, 13.058], [0.442, 4.404, 20.057], [2.914, 9.883, 18.039], [3.194, 8.011, 20.352], [1.211, 9.771, 15.23], [8.627, 6.621, 18.977], [9.385, 6.828, 15.248], [2.925, 4.417, 15.936], [5.712, 3.512, 19.137], [6.145, 3.605, 16.499], [7.495, 5.525, 13.554], [5.632, 7.732, 13.923], [3.7, 2.896, 13.437], [1.707, 8.344, 12.222]]}, "run_times": ["melt and quench of 2 cells with the learned potential PET-MAD, 64 runs (158 atoms): 1,939 to 5,186 s each on 4 vCPUs (AMD EPYC, Intel Xeon).", "r²SCAN relaxation, 123 runs (158 atoms): 122 to 1,612 s each on 16 vCPUs (AMD EPYC, Intel Xeon).", "HSE06 single point, 4 runs (158 atoms): 371 to 1,193 s each on 16 vCPUs (AMD EPYC, Intel Xeon)."]}